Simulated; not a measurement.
{"formula": "NbSBr", "space_group": "F-43m", "property": "electric field gradients and quadrupole couplings", "method": {"name": "r²SCAN", "program": "dft", "known_error": "In our tests on 74 crystals, none a known magnet or with a U, 83 quadrupole couplings lay typically 10% from the measured ones, but small ones can be far off, and in four salts with nearly degenerate d orbitals Fe's Mössbauer splittings were mostly 1.6 to 3 times too large."}, "notes": ["The gradients are for atoms at rest. Vzz is the tensor's principal value of largest size. A coupling is the size of eQVzz/h, for the isotope's tabulated quadrupole moment Q (Stone, IAEA, INDC(NDS)-0833, 2021).", "The remaining notes are on the crystal's structure and ground state.", "r²SCAN can choose the wrong magnetic order, or give one to a crystal that really has none."], "caution": "The crystal's structure or ground state is in some doubt; see the notes after the results.", "structure": {"cell": {"a": 10.337}, "sites": [["Nb", "16e", 0.1005, 0.1005, 0.1005], ["S", "16e", 0.8711, 0.8711, 0.8711], ["Br", "16e", 0.3717, 0.3717, 0.3717]], "relaxed_in": "r²SCAN", "starting_structure": "a calculated one from the Materials Project"}, "values": {"sites": {"Nb": {"Vzz_1e21_V_per_m2": 6.09, "asymmetry": 0.0, "isotope": "93Nb", "quadrupole_coupling_size_MHz": 47.2, "highest_NQR_line_MHz": 7.86}, "S": {"Vzz_1e21_V_per_m2": -1.71, "asymmetry": 0.0, "isotope": "33S", "quadrupole_coupling_size_MHz": 2.88, "highest_NQR_line_MHz": 1.44}, "Br": {"Vzz_1e21_V_per_m2": -12.1, "asymmetry": 0.05, "isotope": "79Br", "quadrupole_coupling_size_MHz": 90.3, "highest_NQR_line_MHz": 45.2}}}, "ground_state": {"method": "r²SCAN", "program": "dft", "energy_above_hull_meV_per_atom": 14, "magnetic_order": "ferromagnetic", "kind_of_order_is_decided_in_this_method": false}, "notes_on_the_results": {"notes": ["Among the atoms of Br, Vzz lies along 4 different directions.", "By Löwdin's projections, Br's p orbital along the axis of Vzz holds 1.85 electrons, and the two across it 1.75 each on average. These counts move charge from anions to cations, so they compare only between sites with like neighbours, and to about 0.03 electron. In our tests an imbalance of under 0.2 electron followed the gradient poorly.", "The gradients are those of the magnetic state, whose order, uneven filling of the orbitals or slight distortion can give a site a gradient or an asymmetry that the structure's symmetry forbids. Where it makes a site's atoms differ, the largest is given. Vzz runs from −12.1 to −11.2 at Br and from +4.20 to +6.09 at Nb. An NQR line leaves out the hyperfine field of that order, which would split it.", "The remaining notes are on the crystal's structure and ground state.", "The magnetic order is undecided, since the lowest states are too close to rank with confidence.", "A distortion to a lower symmetry strains the crystal by up to 2.2% and shifts atoms by up to 0.10 Å, which is averaged out in the structure that is given.", "Without a U, the gap in r²SCAN of a compound with moments on an open d shell can be several times too narrow."]}, "run_times": {"this_property": ["r²SCAN single point with electric field gradients (12 atoms, 5×5×5 k-mesh, spin-polarised): 51 s on 4 vCPUs (Intel Xeon).", "r²SCAN single point (12 atoms, 5×5×5 k-mesh, spin-polarised): 79 s on 4 vCPUs (Intel Xeon).", "Together these used 8.7 vCPU-minutes."]}}